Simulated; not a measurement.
{"formula": "In7RhGeO8", "space_group": "F-43m", "property": "Seebeck coefficient against doping and temperature", "of": {"carriers": "holes"}, "method": {"name": "Boltzmann equation at a constant relaxation time, on HSE06's bands with spin–orbit coupling, as our own script fitted them to its levels and r²SCAN's", "program": "The DFT code and BoltzTraP2 26.3.1", "known_error": "In our only tests with gaps over 1 eV in r²SCAN, on three oxides and TiCoSb, whose gaps reach 2.2 eV, it fell short of all 14 measured coefficients, typically by a third."}, "notes": ["BoltzTraP2 interpolated the bands from 78 k-points that symmetry leaves distinct, and misses further points near the edges by about 1 meV.", "Each mass is that of one parabolic band with as many holes and the same conductivity or Seebeck coefficient.", "While one sign of carrier conducts, the coefficient depends on how the relaxation time changes with energy, and not on its length. The second set of values has scattering in proportion to the density of states, which in doped crystals missed measurements by more, nearly always falling short, and sometimes had the wrong sign.", "Doping only moves the Fermi level in the static crystal's bands, which is crude at 10²¹ per cm³. Phonon drag and polarons are left out, and whether the crystal can be so doped or so heated isn't calculated.", "The remaining notes are on the crystal's structure and ground state.", "The gap of an oxide of Zn, Cd, In or tetravalent Sn in r²SCAN is often half the real one."], "caution": "Some of these results are doubtful; see the notes after them.", "structure": {"cell": {"a": 10.143}, "sites": [["In", "4a", 0, 0, 0], ["In", "24g", 0.4994, 0.25, 0.25], ["Rh", "4c", 0.25, 0.25, 0.25], ["Ge", "4b", 0.5, 0.5, 0.5], ["O", "16e", 0.6012, 0.6012, 0.6012], ["O", "16e", 0.8796, 0.8796, 0.8796]], "relaxed_in": "r²SCAN", "starting_structure": "a guess, made by putting other elements into another crystal's structure, and relaxing or resizing it with learned potentials"}, "values": {"net_doping_per_cm3": [1e+18, 1e+19, 1e+20, 1e+21], "seebeck_coefficient_microvolt_per_K": {"300 K": [841, 643, 444, 246], "600 K": [871, 672, 474, 273], "900 K": [878, 681, 482, 281]}, "seebeck_coefficient_with_scattering_by_density_of_states_microvolt_per_K": {"300 K": [851, 653, 457, 274], "600 K": [930, 732, 534, 335], "900 K": [746, 750, 553, 353]}, "conductivity_over_relaxation_time_1e18_per_ohm_m_s": {"300 K": [0.0057, 0.057, 0.57, 5.7], "600 K": [0.0055, 0.055, 0.55, 5.5], "900 K": [0.0053, 0.053, 0.53, 5.2]}, "fermi_level_below_the_valence_band_top_eV": {"300 K": [-0.19, -0.13, -0.07, -0.01], "600 K": [-0.42, -0.3, -0.18, -0.06], "900 K": [-0.66, -0.48, -0.3, -0.12]}, "conductivity_mass_in_electron_masses": {"300 K": [5.0, 5.0, 5.0, 5.0], "600 K": [5.1, 5.1, 5.1, 5.1], "900 K": [5.3, 5.3, 5.3, 5.4]}, "seebeck_mass_in_electron_masses": {"300 K": [15, 15, 15, 14], "600 K": [9.3, 9.3, 9.2, 8.8], "900 K": [6.6, 6.6, 6.6, 6.3]}, "highest_power_factor_over_relaxation_time_1e10_W_per_m_K2_s": {"300 K": 34, "600 K": 41, "900 K": 41}, "doping_at_that_power_factor_per_cm3": {"300 K": 1e+21, "600 K": 1e+21, "900 K": 1e+21}, "seebeck_coefficient_at_that_power_factor_microvolt_per_K": {"300 K": 246, "600 K": 273, "900 K": 281}, "gap_of_these_bands_eV": 1.66}, "ground_state": {"method": "r²SCAN", "program": "dft", "energy_above_hull_meV_per_atom": 0, "magnetic_order": "none"}, "notes_on_the_results": {"notes": ["The bands are r²SCAN's, corrected by a fit to HSE06's own levels at 33 k-points. Near the edges the fit misses a point that is left out of it by about 3 meV, on average.", "The bands have a gap of 1.66 eV, against a gap of 1.09 eV in r²SCAN with spin–orbit coupling.", "Within 0.3 eV of their top, the valence bands have maxima at L (4 valleys), at L (4 valleys, 0.03 eV lower) and at Γ (one valley, 0.12 eV lower). Valleys with a barrier of under 15 meV between them count as one.", "At 900 K and light doping, the undoped crystal's own electrons and holes shrink the second set's values, which then hang on the gap.", "The highest power factor is sought among the dopings of 10¹⁷ to 10²¹ per cm³ that give the coefficient the carriers' own sign, and leave the Fermi level within 0.5 eV of the gap. At 300, 600 and 900 K it is still rising at one of those limits."]}, "run_times": {"this_property": ["r²SCAN+SOC single point with band energies, 5 runs (17 atoms, 4×4×4 k-mesh): from 11 s (bands at 3 k-points) to 66 s (bands at 77 k-points) on 16 vCPUs, summing to 2.1 min.", "Gaussian-process model of a hybrid's correction to the bands, 3 runs: 1 to 2 s each on 4 vCPUs (Intel Xeon), summing to 4 s.", "HSE06+SOC single point with band energies, 3 runs (17 atoms, 16 k-points, light settings): from 2.6 min (bands at 9 k-points) to 3.2 min (bands at 12 k-points) on 16 vCPUs, summing to 8.6 min.", "BoltzTraP2, band interpolation and Boltzmann transport (17 atoms, 10 bands, 78 irreducible k-points): 5 s on 4 vCPUs (Intel Xeon).", "BoltzTraP2, band interpolation and search for valleys (17 atoms, 10 bands, 78 irreducible k-points): 3 s on 4 vCPUs (Intel Xeon).", "Together these used 2.9 vCPU-hours."]}}